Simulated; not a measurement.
{"formula": "C5H16Cl2MgO9P2", "space_group": "P-1", "property": "effective masses", "method": {"name": "r²SCAN+rVV10 without spin–orbit coupling or phonons, as the bare bands' conductivity masses, averaged over each edge's carriers at 300 K", "program": "The DFT code and BoltzTraP2 26.3.1"}, "notes": ["A carrier's mass is the harmonic mean over directions.", "The distance to the next band is the least at one k-point, among the states within 0.1 eV of the edge.", "A density-of-states mass gives the effective density of states at 300 K, and can lie under the conductivity mass where a band isn't parabolic.", "Values are capped at 50 mₑ. A heavier mass is only rough, and the interpolation's noise can make it far too light.", "Coordinates of k are in the reciprocal axes of the conventional cell.", "The remaining notes are on the crystal's structure and ground state.", "The gap in r²SCAN+rVV10 is typically 20 to 30% too narrow, by our tests."], "caution": "Some of these results are doubtful; see the notes after them.", "values": {"electron_mass_mₑ": 23, "electron_masses_by_direction_mₑ": {"at 27° from the normal to the bc plane": 16, "at 18° from [10−1]": 24, "at 26° from b": 39}, "electron_density_of_states_mass_mₑ": 12, "effective_density_of_conduction_states_at_300_K_per_cm3": 1e+21, "conduction_bottom_at": "Γ", "distance_to_the_next_conduction_band_eV": 0.0, "hole_mass_mₑ": 22, "hole_masses_by_direction_mₑ": {"at 8° from c": 10, "at 16° from the normal to the ac plane": 35, "at 12° from the normal to the bc plane": "over 50"}, "hole_density_of_states_mass_mₑ": 11, "effective_density_of_valence_states_at_300_K_per_cm3": 9.5e+20, "valence_top_at": "zone-boundary point k = (0.5, 0, −0.5)", "distance_to_the_next_valence_band_eV": 0.0}, "structure": {"cell": {"a": 7.269, "b": 8.285, "c": 11.646, "alpha": 95.21, "beta": 98.25, "gamma": 92.47}, "sites": [["Mg", "1a", 0, 0, 0], ["Mg", "1e", 0.5, 0.5, 0], ["H", "2i", 0.0104, 0.3074, 0.1547], ["H", "2i", 0.0615, 0.2503, 0.3615], ["H", "2i", 0.0812, 0.4606, 0.4077], ["H", "2i", 0.1549, 0.5931, 0.7699], ["H", "2i", 0.2527, 0.3712, 0.3318], ["H", "2i", 0.2379, 0.6767, 0.5035], ["H", "2i", 0.2923, 0.5547, 0.1697], ["H", "2i", 0.3168, 0.0171, 0.1463], ["H", "2i", 0.3271, 0.1741, 0.0881], ["H", "2i", 0.3311, 0.7814, 0.9293], ["H", "2i", 0.3627, 0.9658, 0.5396], ["H", "2i", 0.416, 0.6218, 0.6118], ["H", "2i", 0.4773, 0.8047, 0.0404], ["H", "2i", 0.4742, 0.6634, 0.1944], ["H", "2i", 0.473, 0.6931, 0.4811], ["H", "2i", 0.4641, 0.0888, 0.3486], ["C", "2i", 0.0072, 0.6008, 0.7757], ["C", "2i", 0.1044, 0.3693, 0.3385], ["C", "2i", 0.1136, 0.1814, 0.7405], ["C", "2i", 0.3969, 0.8786, 0.6032], ["C", "2i", 0.38, 0.7067, 0.5467], ["P", "2i", 0.0674, 0.3187, 0.8685], ["P", "2i", 0.2713, 0.0235, 0.7898], ["O", "2i", 0.0463, 0.7816, 0.0643], ["O", "2i", 0.0632, 0.5541, 0.1901], ["O", "2i", 0.1801, 0.9474, 0.8808], ["O", "2i", 0.2385, 0.1008, 0.1159], ["O", "2i", 0.2477, 0.3985, 0.9277], ["O", "2i", 0.2628, 0.8891, 0.684], ["O", "2i", 0.4251, 0.5546, 0.1638], ["O", "2i", 0.4479, 0.7397, 0.9639], ["O", "2i", 0.4639, 0.1029, 0.8224], ["Cl", "2i", 0.1043, 0.9126, 0.3306], ["Cl", "2i", 0.2156, 0.2935, 0.6385]], "relaxed_in": "r²SCAN+rVV10", "starting_structure": "a measured one from the Crystallography Open Database"}, "ground_state": {"method": "r²SCAN+rVV10", "program": "dft", "energy_above_hull_meV_per_atom": 137, "magnetic_order": "none"}, "notes_on_the_results": {"notes": ["Holes, whose edge lies at the zone-boundary point k = (0.5, 0, −0.5): 10.0 mₑ at 8° from c, 35.4 at 16° from the normal to the ac plane and 92 at 12° from the normal to the bc plane, with a harmonic mean of 21.6. Their density-of-states mass, with all bands and valleys, is 11.3 mₑ. At the edge's own wavevector, the next band lies 0.08 eV lower. Among the states within 0.1 eV of the edge, that vertical distance falls to zero."], "on_the_method": {"known_error": "We have no test on bands as narrow as its electrons' and holes', whose masses depend strongly on the functional, and whose real carriers often hop as small polarons."}}, "run_times": {"this_property": ["r²SCAN+rVV10 single point with band energies, 4 runs (70 atoms, 18 k-points): from 22 s (bands at 42 k-points) to 77 s (bands at 320 k-points) on 16 vCPUs (AMD EPYC), summing to 3.8 min.", "BoltzTraP2, band interpolation and Boltzmann transport (70 atoms, 5 bands, 243 irreducible k-points): 2 s on 4 vCPUs (AMD EPYC).", "Together these used 61 vCPU-minutes."]}}